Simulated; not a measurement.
{"formula": "Lu5GaS9", "space_group": "P-1", "property": "point defect", "of": {"defect": "Mg on Lu's site", "site": ["Lu", "2i", 0.2486, 0.4896, 0.0101]}, "method": {"name": "r²SCAN supercell at one k-point, searched from several starting structures in PBEsol, corrected for its size, and set against HSE06's band edges", "program": "VASP 6.6.1, with our DFT code for the band edges and the permittivity, and pydefect 0.10.1 for the correction", "known_error": "Twenty-four acceptors' levels were 0.26 eV from measured ones on average, and mostly too deep, and localised holes were up to 0.8 eV too deep; formation energies were 0.5 eV off for Schottky and Frenkel pairs, nearly all in halides, and a like calculation of neutral oxygen vacancies was 0.8 eV off."}, "notes": ["Charges from +1 to −1 were calculated, in a supercell of 60 atoms whose images lie 11.4 Å apart. There, at one mean-value k-point, away from Γ, VASP relaxed eleven defect structures with PBEsol, and then, with r²SCAN, the best at each charge that the defect held. A relaxation stops, often at its first step in the second functional, once it is predicted to gain under 4 meV more in the first or 8 meV in the second, and that gain is counted. One that runs out of steps may have up to 50 meV left. The size correction (after Kumagai and Oba) uses a static permittivity of 12.2 to 13.5 by axis. Of three sites it is on the one that is lowest at a charge of −1, by 0.02 and 0.10 eV in PBEsol. Its other charges were started only there, and on another site its levels may differ. Of the five sites that Lu has, only three were calculated.", "The remaining notes are on the crystal's structure and ground state.", "The gap in r²SCAN is typically 20 to 30% too narrow, by our tests."], "caution": "Some of these results are doubtful; see the notes after them.", "values": {"host_band_gap_eV": 2.76, "stable_charges": [0, -1], "further_charges_may_be_stable": true, "transition_levels": [{"charges": "0/-1", "above_valence_band_eV": 0.32, "below_conduction_band_eV": 2.44, "kind": "hole localised at the defect"}], "formation_energy_with_fermi_level_at_valence_band_top_eV": {"+1": 1.79, "0": 1.51, "-1": 1.83}, "formation_energy_with_fermi_level_in_mid_gap_eV": 0.45, "growth_for_these_energies": {"favours_the_defect": "most", "chemical_potentials_from_elements_at_0_K_eV": {"Mg": -3.5, "Lu": -5.81}, "in_equilibrium_with": ["elemental S", "solid Lu₂S₃ (structure by analogy)", "solid MgGa₂S₄ from the Materials Project"]}, "unpaired_electrons": {"0": 1, "-1": 0}, "capture_of_a_carrier": {"charge_before": 0, "captures": "electron", "zero_phonon_line_eV": 2.44, "relaxation_energy_eV": 0.56, "mean_phonon_energy_meV": 27, "huang_rhys_factor": 21.2, "classical_barrier_to_nonradiative_capture_eV": 1.55, "emission_peak_if_radiative_eV": 1.87, "emission_width_at_300_K_eV": 0.42}}, "structure": {"cell": {"a": 7.745, "b": 10.045, "c": 10.147, "alpha": 106.29, "beta": 100.27, "gamma": 101.86}, "sites": [["Lu", "2i", 0.0358, 0.1891, 0.4565], ["Lu", "2i", 0.1375, 0.8537, 0.2227], ["Lu", "2i", 0.2486, 0.4896, 0.0101], ["Lu", "2i", 0.3097, 0.8218, 0.8782], ["Lu", "2i", 0.361, 0.1575, 0.7668], ["Ga", "2i", 0.3772, 0.5978, 0.4747], ["S", "2i", 0.0484, 0.6678, 0.9572], ["S", "2i", 0.0869, 0.9819, 0.8147], ["S", "2i", 0.1396, 0.3217, 0.7359], ["S", "2i", 0.1884, 0.6634, 0.6097], ["S", "2i", 0.2324, 0.0038, 0.4942], ["S", "2i", 0.3258, 0.3508, 0.3996], ["S", "2i", 0.3493, 0.6766, 0.2794], ["S", "2i", 0.418, 0.9923, 0.1545], ["S", "2i", 0.4801, 0.3338, 0.0393]], "relaxed_in": "r²SCAN", "starting_structure": "a measured one from the Crystallography Open Database"}, "ground_state": {"method": "r²SCAN", "program": "our DFT code", "energy_above_hull_meV_per_atom": 0, "magnetic_order": "none"}, "notes_on_the_results": {"notes": ["Aligned by the mean electrostatic potential, HSE06's valence-band top lies 0.39 eV below r²SCAN's, and its conduction-band bottom 0.20 eV above r²SCAN's, whose gap is 2.17 eV with the supercell's settings. Unless it is said below, a deep level stays put while those edges move, so its depth changes by that edge's shift.", "At the level (0/−1) the hole is localised on a single S (one with 2 Ga and 1 Lu neighbours). Its energy is taken from the orbital that it empties, in the distorted cell with that orbital filled, since r²SCAN would spread it out, and moves with the valence-band top from r²SCAN to HSE06. It isn't known whether the defect can turn positive, since no starting structure put a second hole into the first one's distortion.", "At a charge of −1, it has 6 S at 2.62 to 2.70 Å, where Lu had 6 S at 2.64 to 2.71 Å. At a charge of 0 the defect has the localised hole. 63% of its orbital is on one S, with 12% on another S nearby. The first S's 2 bonds to Ga, of 2.31 Å, lengthen by 0.08 Å, and its bond to Lu, of 2.74 Å, lengthens by 0.15 Å. The S moves 0.19 Å relative to those neighbours.", "At a charge of +1 it or the atoms near it can rearrange, but the best such structure that was found misses being stable by 0.28 eV where it comes nearest: it has 6 S at 2.46 to 2.75 Å, where Lu had 6 S at 2.64 to 2.71 Å, and lies 0.5 Å off the site, and one S atom has moved 0.9 Å towards the defect's site, and two S have formed a bond of 2.16 Å.", "At a charge of 0 the defect can capture an electron from the conduction-band bottom, which frees 2.44 eV. The atoms then move, by 4.0 amu^½ Å in mass-weighted distance, and give 0.56 eV to phonons, so the emission peaks at 1.87 eV. Of that relaxation, 0.16 eV is the correction for the cell's size, mostly for the ions' polarisation beyond it. The motion and its forces are only those within the cell. By the forces that set off that motion, the phonons' mean energy is 27 meV, and so the Huang–Rhys factor is 21. That makes the band 0.29 eV wide at half its height in the cold, and 0.42 eV at 300 K. The two states' parabolas cross 1.6 eV up, which is the classical barrier to capture without light. Any error in HSE06's gap passes into these energies. Stiff modes rule the phonons' mean energy, so the Huang–Rhys factor is a lower bound. In our tests in GaN, this method's emission peaks were 0.15 to 0.9 eV too low.", "With the Fermi level less than 0.93 eV below the conduction-band bottom its energy is below zero, so it would form until it had pushed the Fermi level back.", "Only the nearest neighbours are listed, so longer bonds may be left out. HSE06 often makes so wide a gap too narrow, by a few tenths of an eV or, in the widest, by over 2 eV, so levels may lie further from one edge or both than is given, and one just inside the true gap may be missed. The edges' error also passes into the formation energies of charged states, and of those with a shallow or localised carrier."]}, "run_times": {"this_property": ["Our DFT code, r²SCAN single point (30 atoms, 12 k-points): 46 s on 4 vCPUs (Intel Xeon).", "Our DFT code, HSE06 single point (30 atoms, 12 k-points): 3.4 min on 32 vCPUs (Intel Xeon).", "Our DFT code, r²SCAN single point with band energies (30 atoms, 36 k-points, bands at 4 k-points): 12 s on 16 vCPUs (AMD EPYC).", "Our DFT code, r²SCAN DFPT Γ-point phonons, permittivity and Born charges with their ground state (30 atoms, 36 k-points, further k-points of its own for the field's response): 5.4 min on 16 vCPUs (AMD EPYC).", "pydefect, finite-size charge corrections, 18 runs: 2 to 4 s each on 4 vCPUs, summing to 44 s.", "Its runs, timed or not, include those on the perfect crystal, and any on an element, but not those behind its hull of competing phases."]}}